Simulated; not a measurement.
{"formula": "KH2PO3S", "space_group": "Cm", "property": "dielectric response", "method": {"name": "r²SCAN perturbation theory, at 0 K", "program": "dft"}, "notes": ["Any group that turns in the real crystal, and would add to the static permittivity, is held here in one orientation.", "The indices and the reflectance, at normal incidence, hold well below the gap and above the vibrations, and the polarisability is by Clausius and Mossotti's relation. A single permittivity is a mean over directions, and the single index and the reflectance follow from the mean electronic permittivity. The principal indices are listed lowest first, and the birefringence is their spread.", "Tensors have x along a and y in the plane of a and b, and a Born tensor is that of the atom at its site's listed position, with a row for each direction of the field. An element's sites are numbered in the structure's order.", "The listed frequencies are harmonic, at Γ and transverse, with each degenerate set given once. Stability away from Γ wasn't calculated.", "The static permittivity is for a cell that keeps its shape, so it leaves out any part from a piezoelectric strain.", "The remaining notes are on the crystal's structure and ground state.", "The gap in r²SCAN is typically 20 to 30% too narrow, by our tests."], "caution": "Some of these results are doubtful; see the notes after them.", "structure": {"cell": {"a": 6.51, "b": 6.311, "c": 5.925, "beta": 109.51}, "sites": [["K", "2a", 0, 0, 0], ["H", "4b", 0.1734, 0.1906, 0.5808], ["P", "2a", 0.5003, 0, 0.5001], ["O", "2a", 0.2612, 0, 0.4854], ["O", "4b", 0.1133, 0.305, 0.6627], ["S", "2a", 0.5461, 0, 0.1871]], "relaxed_in": "r²SCAN", "starting_structure": "a measured one from the Crystallography Open Database"}, "values": {"static_permittivity": 5.82, "electronic_permittivity": 2.62, "ionic_permittivity": 3.2, "refractive_index": 1.62, "principal_refractive_indices": [1.581, 1.608, 1.67], "birefringence": 0.089, "reflectance_below_the_gap": 0.056, "electronic_polarisability_Å3_per_formula_unit": 9.62, "static_permittivity_tensor": [[6.02, 0, -0.71], [0, 6.32, 0], [-0.71, 0, 5.13]], "electronic_permittivity_tensor": [[2.63, 0, -0.14], [0, 2.58, 0], [-0.14, 0, 2.66]], "born_charges_e": [{"site": "K", "mean": 1.21, "tensor": [[1.18, 0, 0.07], [0, 1.18, 0], [0.07, 0, 1.28]]}, {"site": "H", "mean": 0.89, "tensor": [[0.9, -0.87, -0.35], [-0.76, 1.36, 0.42], [-0.14, 0.19, 0.41]]}, {"site": "P", "mean": 3.12, "tensor": [[3.28, 0, -0.25], [0, 2.67, 0], [-0.57, 0, 3.42]]}, {"site": "O1", "mean": -1.83, "tensor": [[-2.65, 0, 0.4], [0, -1.72, 0], [0.34, 0, -1.12]]}, {"site": "O2", "mean": -1.6, "tensor": [[-1.28, 0.65, 0.07], [0.59, -2.0, 0.37], [0.03, 0.39, -1.5]]}, {"site": "S", "mean": -1.1, "tensor": [[-1.07, 0, 0.34], [0, -0.85, 0], [0.38, 0, -1.39]]}], "infrared_active_frequencies_cm-1": [88, 102, 138, 147, 151, 166, 350, 353, 418, 448, 461, 640, 903, 908, 942, 953, 1013, 1202, 1276, 2582, 2729], "permittivity_that_each_adds": [0.66, 0.32, 0.38, 0.28, 0.32, 0.09, 0.13, 0.03, 0.04, 0.01, 0.3, 0.07, 0.01, 0.06, 0.08, 0.08, 0.12, 0.03, 0.02, 0.1, 0.06], "other_optical_frequencies_cm-1": [], "highest_polar_longitudinal_frequency_cm-1": 2826}, "ground_state": {"method": "r²SCAN", "program": "dft", "energy_above_hull_meV_per_atom": 0, "magnetic_order": "none"}, "notes_on_the_results": {"notes": ["Of the 3.20 that the ions add to the mean permittivity, 0.66 comes from the vibration at 88 cm⁻¹ (kinetic energy 71% K and 14% O), 0.38 from that at 138 cm⁻¹ (67% S, 20% K and 12% O) and 0.32 from that at 102 cm⁻¹ (63% K, 24% O and 11% P). The polar vibrations' mean frequency, weighted by what each adds and taken over inverse squares, is 137 cm⁻¹.", "The lowest optical vibration's kinetic energy is 71% K and 14% O, and the highest one's 92% H.", "A proton lies in a short hydrogen bond, which harmonic vibrations describe poorly."], "on_the_method": {"known_error": "In our tests against measurements, in r²SCAN, electronic permittivities of main-group and closed-shell compounds were typically 4% too high (65 crystals), and static ones under 20 were 4% off (85, mostly measured at room temperature), but no tested crystal was molecular or hydrogen-bonded."}}, "run_times": {"this_property": ["r²SCAN DFPT Γ-point phonons, permittivity and Born charges with their ground state (8 atoms, 100 k-points, further k-points of its own for the field's response): 14 s on 16 vCPUs (AMD EPYC)."]}}